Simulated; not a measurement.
{"material": "amorphous SiO₂/largely crystalline HfO₂ with an oxide layer of 75% Ca and 25% Ra", "family": "dipole layers between amorphous silica and largely crystalline hafnia", "design": {"dopant": "Ca", "codopant": "Ra", "share": 25}, "added_cations_1e14_per_cm2": {"Ca": 5.44, "Ra": 1.81}, "method": "Learned potentials made this structure. NEP89 quenched the two films, and PET-MAD relaxed them, and then, with every mass set to 25 u, melted the middle of the stack at 5000 K, held it at 3200 K for 4.5 ps, cooled it to 1400 K in 9 ps and then to 100 K, and relaxed it. r²SCAN at 500 eV (PAW, Γ point, dipole correction) then relaxed it for up to 12 steps, towards 0.12 eV/Å. Atoms tagged 0 stayed where the potentials put them, and those tagged 2 moved as one body. The undoped stacks' and crystalline oxides' values were calculated beforehand in the DFT code, with the same PAW files. A threshold shift is the vacuum step of a blank, which is the same stack with a layer of HfO₂, less this stack's.", "check_against_measurements": "This method missed its check: for six elements, differences between mean shifts were 0.32 V off, where 0.25 was allowed and predicting no change gives 0.44. That supports a large change's direction, and not its size. The other quantities are unchecked. No measured shift was compared for Ca. No measured shift was compared for Ra.", "limits": "There is no silicon channel, gate metal or fixed charge, and the layer was put at the interface by hand. The potentials have no explicit long-range electrostatics. PET-MAD's energies favour large dipoles more than r²SCAN's do, so it probably exaggerates differences between layers. The slab's free faces can set its gap. The melt's height is fixed by an assumed volume for each oxide, which the added thickness mostly repeats.", "note": "This is one small glass. Its step scatters from glass to glass by 0.6 to 1.2 V, depending on the layer, so only the mean of many is a prediction. A state's shares are as the DFT code divides it among the atoms, and another division would give other shares.", "zero_of_the_shifts": "The blank only adds HfO₂ to HfO₂, which should shift nothing, yet its vacuum step lies 0.26 ± 0.05 V from that of the stack with no layer, for an unknown cause. So the zero of these shifts is unsure by about that much, and those from the blank were mostly more negative than the measured ones.", "threshold_shift_of_all_cells_V": {"mean": -1.107, "standard_error": 0.083, "cells": 127, "mean_from_the_stack_with_no_layer": -0.846}, "r2SCAN": {"vacuum_step_hafnia_less_silica_eV": -0.349, "slab_gap_eV": 4.186, "highest_filled_state_shares": {"Si": 0.0, "O": 0.96, "Hf": 0.03, "Ca": 0.01, "Ra": 0.0}, "lowest_empty_state_shares": {"Si": 0.18, "O": 0.69, "Hf": 0.05, "Ca": 0.06, "Ra": 0.02}, "threshold_shift_V": -1.504, "largest_force_left_eV_per_angstrom": 0.116, "dopants": {"Ca": {"effective_coordination_number": 4.67, "oxygen_bond_angstrom": 2.327, "share_of_its_oxygens_on_Si": 0.71, "share_of_its_oxygens_on_Hf": 0.33}, "Ra": {"effective_coordination_number": 5.74, "oxygen_bond_angstrom": 2.816, "share_of_its_oxygens_on_Si": 0.5, "share_of_its_oxygens_on_Hf": 0.64}}, "Si_O_Si_bridges": 42, "oxygens_on_one_Si": 12, "O_O_bonds": 0}, "structure_from_the_learned_potentials": {"cell_angstrom": [10.5, 10.5, 29.0], "elements": "Si Si Si O O O O O Si O O O O O O O O O Si O Si O O O Si O O O O O Si O Si O O Si Si O Si Si Si O O O Si O O O Si O O Si O Si Si O O O O O O O O Si O O O Si Si O Si Si Hf O O Hf Hf O Hf O O O O O O Hf O Hf O Hf Hf O O Hf Hf O O O O Hf O O Hf O O O O Hf Hf Hf O Hf O O O O O Hf O O O O O Hf O Hf Hf O Hf O O O Hf O Hf O O O O O Hf O O O Ca Ca O Ca Ca O Ca O O Ca Ra O O O O Ra", "tags": "1010001100100101101101001010101101011000111101100110110100011001010110001221222122211212222212121222111211211122111121211121212211112222212111211111111111111111", "positions_angstrom": [[5.257, 9.48, 10.491], [5.356, 6.507, 5.885], [5.568, 1.562, 9.19], [4.18, 5.397, 5.724], [1.628, 4.806, 5.653], [1.114, 8.47, 7.819], [5.098, 2.263, 10.553], [5.088, 1.949, 13.168], [8.049, 5.33, 6.097], [6.78, 2.412, 8.55], [9.831, 1.18, 12.976], [6.089, 2.103, 6.033], [2.906, 4.525, 7.948], [3.257, 10.084, 14.612], [0.042, 10.028, 6.02], [6.264, 4.116, 12.14], [2.37, 5.337, 15.493], [6.75, 5.894, 5.292], [3.42, 5.511, 9.119], [5.69, 9.449, 12.044], [1.043, 8.726, 6.227], [5.589, 8.038, 9.788], [2.514, 9.02, 5.668], [9.442, 9.755, 8.353], [0.524, 1.826, 9.568], [4.476, 9.098, 7.571], [2.034, 9.708, 12.356], [7.927, 3.803, 6.605], [1.706, 0.868, 10.206], [8.487, 1.21, 6.802], [9.361, 5.049, 11.455], [9.106, 3.549, 11.973], [0.017, 8.71, 8.977], [0.431, 5.306, 11.748], [3.513, 2.834, 6.011], [9.668, 0.102, 14.344], [8.978, 1.947, 11.824], [0.571, 7.324, 5.567], [4.574, 1.642, 6.384], [4.758, 7.742, 8.405], [2.671, 8.923, 13.695], [9.616, 1.528, 10.355], [6.058, 0.078, 9.659], [8.425, 0.701, 15.189], [0.358, 5.767, 6.006], [1.021, 3.287, 10.078], [3.638, 9.629, 10.326], [5.62, 6.753, 7.468], [9.351, 6.058, 8.531], [2.179, 5.636, 10.129], [8.921, 5.097, 9.814], [4.083, 9.208, 5.99], [4.827, 5.189, 9.72], [1.684, 4.466, 11.078], [9.804, 0.37, 7.224], [9.649, 7.418, 9.374], [4.896, 7.964, 5.266], [0.142, 5.61, 7.626], [4.504, 1.344, 7.989], [7.369, 1.64, 11.949], [2.732, 4.033, 12.16], [0.369, 1.413, 7.929], [4.37, 0.25, 5.567], [5.917, 2.582, 11.954], [9.456, 5.36, 5.27], [0.856, 8.966, 10.341], [3.315, 7.041, 8.572], [2.127, 9.924, 10.754], [5.472, 8.239, 13.177], [8.207, 6.273, 7.417], [3.06, 4.377, 6.325], [7.349, 2.369, 7.014], [6.114, 4.888, 17.167], [9.788, 5.172, 23.678], [6.291, 7.979, 23.733], [9.115, 7.523, 17.895], [1.042, 9.13, 23.302], [9.79, 10.422, 23.679], [8.039, 3.879, 23.307], [5.733, 1.533, 19.934], [1.04, 7.66, 21.912], [1.038, 5.135, 21.72], [2.789, 5.172, 23.673], [9.949, 8.932, 19.017], [2.667, 9.19, 19.574], [2.79, 1.296, 22.203], [1.397, 6.66, 18.017], [8.042, 9.129, 23.306], [6.287, 2.729, 23.734], [6.289, 1.293, 22.209], [1.039, 3.88, 23.302], [8.037, 2.408, 21.92], [2.736, 1.198, 20.118], [2.791, 6.546, 22.204], [8.257, 4.723, 19.524], [4.548, 10.385, 21.721], [1.558, 3.885, 17.93], [2.791, 7.982, 23.729], [4.545, 5.136, 21.722], [4.54, 3.88, 23.304], [2.614, 3.778, 20.164], [4.598, 6.266, 17.601], [0.863, 10.014, 19.679], [8.04, 7.659, 21.918], [2.791, 6.449, 20.128], [4.015, 0.425, 17.534], [8.039, 5.132, 21.723], [4.365, 10.499, 19.418], [1.153, 5.321, 19.529], [1.423, 6.974, 15.995], [4.542, 7.66, 21.915], [9.788, 1.294, 22.206], [1.497, 7.909, 14.125], [9.782, 6.274, 19.887], [9.929, 6.993, 16.102], [7.647, 6.222, 18.298], [8.039, 10.383, 21.724], [1.212, 2.452, 19.37], [6.289, 5.17, 23.681], [10.146, 3.762, 19.64], [2.597, 8.509, 16.75], [6.253, 4.676, 19.919], [1.038, 10.385, 21.72], [2.36, 0.177, 16.435], [9.793, 7.981, 23.73], [4.677, 3.509, 20.018], [4.543, 9.13, 23.304], [1.038, 2.409, 21.912], [3.146, 3.825, 16.582], [4.513, 3.55, 18.086], [1.159, 0.757, 18.036], [5.07, 8.722, 18.819], [6.291, 6.543, 22.207], [4.54, 2.41, 21.914], [9.789, 6.544, 22.205], [6.29, 10.42, 23.682], [2.791, 10.422, 23.672], [6.644, 6.089, 15.671], [2.788, 2.732, 23.728], [3.871, 7.937, 13.22], [3.376, 7.545, 18.559], [7.904, 8.808, 17.146], [9.79, 2.731, 23.731], [10.15, 1.167, 20.071], [0.018, 7.786, 12.325], [5.042, 5.097, 13.798], [9.308, 9.162, 13.636], [5.873, 8.083, 16.726], [6.561, 0.481, 13.994], [0.591, 0.136, 15.132], [8.07, 7.264, 14.438], [6.139, 6.87, 12.767], [2.577, 2.118, 15.822], [6.538, 5.873, 10.781], [2.374, 1.884, 13.298], [6.114, 8.832, 14.517], [8.692, 6.288, 12.204], [7.644, 3.641, 17.894], [4.973, 4.004, 15.687], [8.118, 0.922, 18.02]]}, "structure_after_r2SCAN": {"cell_angstrom": [10.5, 10.5, 29.0], "elements": "Si Si Si O O O O O Si O O O O O O O O O Si O Si O O O Si O O O O O Si O Si O O Si Si O Si Si Si O O O Si O O O Si O O Si O Si Si O O O O O O O O Si O O O Si Si O Si Si Hf O O Hf Hf O Hf O O O O O O Hf O Hf O Hf Hf O O Hf Hf O O O O Hf O O Hf O O O O Hf Hf Hf O Hf O O O O O Hf O O O O O Hf O Hf Hf O Hf O O O Hf O Hf O O O O O Hf O O O Ca Ca O Ca Ca O Ca O O Ca Ra O O O O Ra", "tags": "1010001100100101101101001010101101011000111101100110110100011001010110001221222122211212222212121222111211211122111121211121212211112222212111211111111111111111", "positions_angstrom": [[5.092, 9.476, 10.527], [5.356, 6.507, 5.885], [5.537, 1.59, 9.203], [4.18, 5.397, 5.724], [1.628, 4.806, 5.653], [1.114, 8.47, 7.819], [4.964, 2.376, 10.465], [4.806, 1.796, 13.035], [8.049, 5.33, 6.097], [6.78, 2.412, 8.55], [9.523, 1.058, 12.903], [6.089, 2.103, 6.033], [2.906, 4.525, 7.948], [2.795, 9.914, 14.77], [0.042, 10.028, 6.02], [6.011, 4.061, 12.272], [1.58, 5.133, 15.454], [6.75, 5.894, 5.292], [3.373, 5.515, 9.136], [5.4, 9.361, 12.106], [1.043, 8.726, 6.227], [5.521, 8.067, 9.809], [2.514, 9.02, 5.668], [9.442, 9.755, 8.353], [0.434, 1.842, 9.582], [4.476, 9.098, 7.571], [1.813, 9.749, 12.414], [7.927, 3.803, 6.605], [1.576, 0.882, 10.282], [8.487, 1.21, 6.802], [9.242, 4.986, 11.398], [8.963, 3.495, 11.929], [0.017, 8.71, 8.977], [0.29, 5.305, 11.733], [3.513, 2.834, 6.011], [9.205, -0.0, 14.241], [8.758, 1.901, 11.747], [0.571, 7.324, 5.567], [4.574, 1.642, 6.384], [4.758, 7.742, 8.405], [2.247, 8.832, 13.746], [9.486, 1.529, 10.297], [5.93, 0.107, 9.77], [8.009, 0.658, 15.098], [0.358, 5.767, 6.006], [0.921, 3.3, 10.094], [3.476, 9.608, 10.338], [5.62, 6.753, 7.468], [9.351, 6.058, 8.531], [2.123, 5.625, 10.137], [8.911, 5.04, 9.744], [4.083, 9.208, 5.99], [4.786, 5.192, 9.708], [1.579, 4.486, 11.103], [9.804, 0.37, 7.224], [9.634, 7.418, 9.364], [4.896, 7.964, 5.266], [0.142, 5.61, 7.626], [4.504, 1.344, 7.989], [7.149, 1.642, 11.842], [2.6, 4.05, 12.214], [0.369, 1.413, 7.929], [4.37, 0.25, 5.567], [5.69, 2.55, 11.937], [9.456, 5.36, 5.27], [0.775, 8.95, 10.367], [3.315, 7.041, 8.572], [1.989, 9.935, 10.826], [5.04, 8.151, 13.214], [8.207, 6.273, 7.417], [3.06, 4.377, 6.325], [7.349, 2.369, 7.014], [5.319, 4.629, 17.126], [8.908, 4.836, 23.666], [5.412, 7.643, 23.721], [8.441, 7.19, 17.833], [0.162, 8.794, 23.29], [8.91, 10.086, 23.667], [7.159, 3.543, 23.295], [4.875, 1.259, 19.968], [0.16, 7.324, 21.9], [0.159, 4.8, 21.708], [1.909, 4.836, 23.661], [9.155, 8.675, 18.922], [1.852, 8.874, 19.59], [1.91, 0.96, 22.191], [0.553, 6.407, 17.96], [7.162, 8.793, 23.294], [5.407, 2.393, 23.722], [5.409, 0.957, 22.197], [0.16, 3.544, 23.289], [7.158, 2.072, 21.908], [1.843, 0.851, 20.115], [1.911, 6.21, 22.191], [7.408, 4.441, 19.488], [3.669, 10.049, 21.709], [0.732, 3.636, 17.931], [1.911, 7.646, 23.717], [3.666, 4.8, 21.71], [3.661, 3.544, 23.292], [1.773, 3.449, 20.159], [3.792, 6.011, 17.549], [0.059, 9.732, 19.66], [7.161, 7.323, 21.905], [1.948, 6.128, 20.098], [3.255, 0.228, 17.621], [7.159, 4.797, 21.711], [3.55, 10.195, 19.466], [0.311, 5.042, 19.493], [0.73, 6.802, 15.92], [3.663, 7.324, 21.903], [8.908, 0.958, 22.194], [1.031, 7.818, 14.067], [8.955, 5.991, 19.866], [9.255, 6.768, 15.984], [6.911, 5.928, 18.21], [7.16, 10.048, 21.712], [0.363, 2.168, 19.357], [5.41, 4.834, 23.668], [9.289, 3.472, 19.596], [1.867, 8.281, 16.785], [5.392, 4.474, 19.89], [0.159, 10.049, 21.707], [1.659, -0.016, 16.469], [8.913, 7.646, 23.718], [3.85, 3.231, 20.017], [3.664, 8.794, 23.292], [0.158, 2.073, 21.9], [2.346, 3.661, 16.606], [3.692, 3.362, 18.09], [0.326, 0.485, 18.006], [4.268, 8.431, 18.827], [5.412, 6.208, 22.195], [3.661, 2.074, 21.902], [8.91, 6.209, 22.193], [5.411, 10.084, 23.67], [1.912, 10.086, 23.66], [5.868, 5.859, 15.633], [1.908, 2.396, 23.715], [3.442, 7.863, 13.2], [2.569, 7.266, 18.555], [7.252, 8.416, 16.949], [8.911, 2.396, 23.719], [9.315, 0.856, 20.054], [-0.449, 7.811, 12.298], [4.548, 4.943, 13.793], [8.722, 9.094, 13.54], [5.137, 7.833, 16.75], [6.191, 0.33, 13.929], [0.098, -0.12, 15.039], [7.472, 7.206, 14.607], [5.758, 6.8, 12.837], [1.836, 1.924, 15.909], [6.378, 5.826, 10.957], [2.044, 1.854, 13.383], [5.58, 8.747, 14.594], [8.447, 6.183, 12.094], [6.791, 3.342, 17.894], [4.164, 3.772, 15.64], [7.548, 0.614, 17.886]]}, "run_times": ["melt and quench of 2 cells with the learned potential PET-MAD, 64 runs (160 atoms): 3,443 to 6,582 s each on 4 vCPUs (AMD EPYC, Intel Xeon).", "r²SCAN relaxation, 127 runs (160 atoms): 231 to 2,718 s each on 16 vCPUs (AMD EPYC, Intel Xeon).", "HSE06 single point, 4 runs (160 atoms): 812 to 946 s each on 16 vCPUs (Intel Xeon)."]}